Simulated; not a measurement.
{"formula": "Pt4Zn7Ga", "space_group": "P-1", "property": "orbital make-up of the electronic states", "method": {"name": "r²SCAN, with Löwdin's projections of the states", "program": "our DFT code", "known_error": "In our tests on 61 crystals, our DFT code and VASP agreed within 0.05 eV on a centre and 1 point on a share nine times in ten, but another choice of orbitals often changes a share by 10 to 60% of itself, and typically moves a centre by 0.1 eV, or by 0.3 for an early metal's d and 0.7 for a metal's p."}, "notes": ["Our DFT code projects the states on free atoms' orbitals, made orthogonal by Löwdin's method, and our own script averages over energy, so counts and shares are approximate.", "A shell's centre is the mean energy of the middle 80% of its filled states, over all its element's atoms, and its marks are the means around their 10% and 90% points. Its count includes its share of the bonds, so a formally empty shell has one too.", "In our tests against measurement (in arXiv:1505.05245 and arXiv:2007.11150), r²SCAN put the d states of Zn and Cd 1.6 to 3.2 eV too high.", "Energies are from the Fermi level, and states are counted down to −12 eV, or −17 for Zn 3d, Ga 4s and Ga 4p. A shell may have gaps between its marks, so its centre is a mean and needn't be a level. Weight in a distant band can pull a mark far out, and the centre too.", "Densities of states are of both spins, and are converged to about 5%, except beside narrow peaks and in dips. Those at the Fermi level are averaged over about 0.1 eV, so beside a steep edge they take in its tail.", "These states are calculated without spin–orbit coupling, which would split Pt 5d."], "caution": "Some of these results are doubtful; see the notes after them.", "structure": {"cell": {"a": 4.947, "b": 5.425, "c": 7.004, "alpha": 107.96, "beta": 90.5, "gamma": 94.31}, "sites": [["Pt", "2i", 0.1195, 0.8519, 0.2924], ["Pt", "2i", 0.3323, 0.3658, 0.2578], ["Zn", "1a", 0, 0, 0], ["Zn", "2i", 0.1661, 0.7158, 0.6163], ["Zn", "2i", 0.2381, 0.5152, 0.9383], ["Zn", "2i", 0.3706, 0.2143, 0.584], ["Ga", "1d", 0.5, 0, 0]], "relaxed_in": "r²SCAN", "starting_structure": "a calculated one from the Alexandria database"}, "values": {"filled_shells": {"Pt 5d": {"electrons_per_atom": 9.3, "centre_eV": -3.52, "lower_mark_eV": -6.0, "upper_mark_eV": -1.8}, "Zn 3d": {"electrons_per_atom": 10.0, "centre_eV": -7.53, "lower_mark_eV": -8.1, "upper_mark_eV": -6.7}, "Ga 4s": {"electrons_per_atom": 1.5, "centre_eV": -7.17, "lower_mark_eV": -10.1, "upper_mark_eV": -1.7}, "Ga 4p": {"electrons_per_atom": 2.9, "centre_eV": -4.22, "lower_mark_eV": -8.2, "upper_mark_eV": -0.6}}, "states_at_the_fermi_level_per_eV_per_atom": 0.26, "mean_states_per_eV_per_atom_in_ranges_from_the_fermi_level": {"−1.5 to 0 eV": 0.34, "−0.3 to 0 eV": 0.3, "0 to 0.3 eV": 0.24, "0 to 1.5 eV": 0.24}, "shares_at_the_fermi_level_percent": {"Pt 5d": 25, "Ga 4p": 13, "Zn 3d": 2, "Ga 4s": 2, "the rest": 58}, "states_at_the_fermi_level_per_eV_per_atom_of_its_element": {"Pt 5d": 0.2, "Zn 3d": 0.008, "Ga 4s": 0.052, "Ga 4p": 0.42}}, "ground_state": {"method": "r²SCAN", "program": "our DFT code", "energy_above_hull_meV_per_atom": 95, "magnetic_order": "none"}, "notes_on_the_results": {"notes": ["Within 1.5 eV of the Fermi level the density of states, per eV and atom and averaged over about 0.1 eV, is highest (0.52) at the lower end of that range. Within 1.5 eV of the Fermi level it is lowest (0.20) at +0.95 eV.", "The rest of the states lies in shells that aren't named, such as most elements' outer s, or in no orbital, as between the atoms. At the Fermi level it is so large that the named shells are a poor description. Most metals' empty p shells aren't projected on, so their neighbours' counts and shares take in part of that weight."]}, "run_times": {"this_property": ["Our DFT code, r²SCAN single point with density of states (12 atoms, 294 k-points, 1,690-point k-mesh for the density of states): 3.1 min on 16 vCPUs (Intel Xeon)."]}}